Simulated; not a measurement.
{"formula": "Ba3Ir2O9", "space_group": "R-3c", "property": "magnetocrystalline anisotropy and orbital moments", "method": {"name": "r²SCAN with spin–orbit coupling, in the projected form, by second variation, without the spins' canting", "program": "dft", "known_error": "Our tests hardly cover such a crystal, and so don't give its error. r²SCAN has no unique form for spins that can tilt. On 60 random magnets with small cells, in the DFT code but with older PAW data and coarser k-meshes, the spin–orbit part in its multicollinear form, which we trust less, differed from the projected form's by a median of 21%, and had the other sign for 6."}, "notes": ["With so heavy an element, second variation can be a third off a self-consistent result.", "With 4d and 5d ions we have set three insulators against measurements, whose sizes are uncertain by a factor of two or three. For SrRu₂O₆ and NaOsO₃ r²SCAN gave the measured easy axis, but a smaller size, by up to about five times, or fifteen with canting left out. For (NH₄)₂ReF₆, with rubidium standing in for its ammonium, it gave about twice the size that a powder's susceptibility suggests, and the other sign.", "The anisotropy is for 0 K, and includes the dipolar energy. We haven't tested the orbital moments against measurements.", "An element's sites are numbered as they come in the structure.", "The remaining notes are on the crystal's structure and ground state.", "With spin–orbit coupling a gap in r²SCAN is usually too narrow, so it needn't be nearer the real one than the gap without.", "The magnetic orders were compared without spin–orbit coupling, which is strong on Ir, and can change which is lowest.", "r²SCAN can choose the wrong magnetic order, or give one to a crystal that really has none."], "caution": "The crystal's structure or ground state is in some doubt; see the notes after the results.", "values": {"anisotropy_constant_MJ_per_m3": 14.5, "anisotropy_energy_meV_per_magnetic_atom": 9.3, "easy_axis": "c", "direction_is_clear_of_the_known_error": null, "orbital_moments_μB": {"spins along c": {"Ir": -0.039, "O2": 0.024}, "spins along a": {"Ir": -0.015, "O2": 0.014}}}, "structure": {"cell": {"a": 10.042, "c": 14.026}, "sites": [["Ba", "18e", 0.3361, 0, 0.25], ["Ir", "12c", 0, 0, 0.1498], ["O", "18e", 0.852, 0, 0.25], ["O", "36f", 0.0013, 0.1634, 0.4127]], "relaxed_in": "r²SCAN", "starting_structure": "a calculated one from the Alexandria database"}, "ground_state": {"method": "r²SCAN", "program": "dft", "energy_above_hull_meV_per_atom": 0, "magnetic_order": "antiferromagnetic"}, "notes_on_the_results": {"notes": ["In the calculated order, spins are opposed in all of the Ir–Ir pairs at 2.81 Å. The real crystal's pattern can be another.", "These values may be far off, even in sign, since it is an insulator whose Ir has a d orbital of the minority spin that is 56% full.", "Spin–orbit coupling is added to the collinear state by second variation. In r²SCAN the spin moments within atomic spheres are Ir ±0.96, O2 ±0.33 μB. The magnetic atoms are taken to be those of Ir. Without spin–orbit coupling, and on a rough k-mesh, the gap is about 1.2 eV.", "The easy axis comes out as c. Spins at right angles to it, along a, cost 9.26 meV per magnetic atom more, so K = 14.54 MJ/m³, to within about 0.03 from the k-points and their smearing.", "In meV per magnetic atom, the energy along a less that along c is made of +9.28 from spin–orbit coupling in second variation and −0.02 from the dipolar fields between the atoms (without a sample's shape). Half the change in each element's spin–orbit energy is Ba +0.28, Ir +7.92, O +0.14. That splits what two elements cause together equally between them, and would add up to the first part if second order were exact.", "Orbital moments are means over a site's atoms, projected on orthogonalised (Löwdin) atomic orbitals, in second variation, and positive where parallel to the atom's spin.", "The dipolar part is summed over the spin density of the run without spin–orbit coupling. It leaves out each atom's field on itself, taking an atom to be all the points that lie nearest to it.", "In its projected form, r²SCAN sees the spin density only along the direction that is being tested, so a tilt of the spins away from that direction has no exchange field. Symmetry lets the spins cant when they lie along some of these directions. The projected form leaves out the energy of that canting, which can exceed the whole anisotropy, and reverse its sign. Second variation in the multicollinear form, which includes canting but can also give an ion a false anisotropy, above all one of spin ½, would make the whole energy along a less that along c +9.21 meV per magnetic atom, in place of +9.26.", "The finest k-mesh has 216 points, with a smearing of 0.05 eV. The directions are compared by their free energies at that smearing. The PAW data and the cutoff, of 627 eV, are the defaults of the DFT code.", "The remaining notes are on the crystal's structure and ground state.", "Without a U, the gap in r²SCAN of a compound with moments on an open d shell can be several times too narrow."]}, "run_times": {"this_property": ["r²SCAN single point (28 atoms, 3×3×3 k-mesh, spin-polarised): 30 s on 8 vCPUs (Intel Xeon).", "NumPy and SciPy, dipolar sum over the spin density: 29 s on 8 vCPUs (Intel Xeon).", "r²SCAN single point with force-theorem magnetic anisotropy, continued from the converged state, 2 runs (28 atoms, 3×3×3 k-mesh, 6×6×6 k-mesh for the non-self-consistent bands, spin-polarised): 4.3 to 6.4 min each on 8 vCPUs (Intel Xeon).", "Together these used 93 vCPU-minutes."]}}